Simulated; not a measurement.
{"formula": "Cs2Ga2As2O7", "space_group": "Imm2", "property": "lattice thermal conductivity", "of": {"temperature_K": 300}, "method": {"name": "harmonic phonons by finite displacements in r²SCAN", "program": "Our DFT code for the forces and phonopy 4.13 for the interpolation, with our own scripts for the force constants and sums", "known_error": "In our tests of r²SCAN, 11 of 136 crystals with a measured structure had an imaginary mode, and in 7 crystals whose lowest mode was at 20i to 73i cm⁻¹, VASP's lay within 9 cm⁻¹ of it."}, "notes": ["The remaining notes are on the crystal's structure and ground state.", "The gap in r²SCAN is typically 20 to 30% too narrow, by our tests."], "caution": "Some of these results are doubtful; see the notes after them.", "values": {"conductivity_W_per_m_K": null}, "structure": {"cell": {"a": 5.556, "b": 10.225, "c": 8.997}, "sites": [["Cs", "2a", 0, 0, 0], ["Cs", "2b", 0, 0.5, 0.152], ["Ga", "4d", 0, 0.1623, 0.4062], ["As", "4d", 0, 0.2917, 0.7297], ["O", "2a", 0, 0, 0.3278], ["O", "4d", 0, 0.1538, 0.6112], ["O", "8e", 0.2387, 0.2385, 0.846]], "relaxed_in": "r²SCAN", "starting_structure": "a calculated one, made by putting other elements into a structure from the Materials Project or the Crystallography Open Database and relaxing it with the learned potential PET-OMat"}, "ground_state": {"method": "r²SCAN", "program": "our DFT code", "energy_above_hull_meV_per_atom": 0, "magnetic_order": "none"}, "notes_on_the_results": {"notes": ["No conductivity was calculated, since the Boltzmann equation needs every phonon to be real.", "There are imaginary modes at 2 of the 5 wavevectors that were calculated. The lowest calculated mode is 41i cm⁻¹ at Γ. It has 90% of its kinetic energy on O. O moves furthest. So the crystal would distort at 0 K, unless zero-point motion prevents it. Heat can make such a structure stable, which harmonic phonons can't show."]}, "run_times": {"this_property": ["Our DFT code, r²SCAN single point, 25 runs (13 atoms, 4×4×4 k-mesh): 26 to 33 s each on 4 vCPUs (Intel Xeon), summing to 13 min.", "Our DFT code, r²SCAN single point, 77 runs (26 atoms, 32 k-points): 9 to 32 s each on 16 vCPUs, summing to 26 min.", "Our DFT code, r²SCAN DFPT permittivity and Born charges with their ground state (13 atoms, 45 k-points, further k-points of its own for the field's response): 16 s on 16 vCPUs (Intel Xeon).", "phonopy, phonon spectrum and thermal properties from given force constants (13 atoms): 5 s on 4 vCPUs (AMD EPYC).", "phonopy, phonon density of states from given force constants (13 atoms): 3 s on 4 vCPUs (AMD EPYC).", "Together these used 7.8 vCPU-hours."]}}